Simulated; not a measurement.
{"formula": "Ba5Re3O15Cl", "space_group": "P6_3cm", "property": "electric field gradients and quadrupole couplings", "method": {"name": "r²SCAN", "program": "dft", "known_error": "In our tests on 74 crystals, 83 quadrupole couplings of various elements lay typically 10% from the measured ones, and within 25% four times in five, though small ones can be far off."}, "notes": ["The gradients are for atoms at rest. Vzz is the tensor's principal value of largest size. A coupling is the size of eQVzz/h, for the isotope's tabulated quadrupole moment Q (Stone, IAEA, INDC(NDS)-0833, 2021). A site's number counts its element's sites in the structure's order. The gradients are calculated with harder PAW data than usual, which can change the gradients at elements other than Re by about a tenth.", "Spin–orbit coupling is left out, which can move the gradients at and beside Re. In our tests it moved some heavy elements' by next to nothing, and Bi's in Bi₂Se₃ by over half.", "The remaining notes are on the crystal's structure and ground state.", "The gap in r²SCAN is typically 20 to 30% too narrow, by our tests."], "structure": {"cell": {"a": 10.963, "c": 7.811}, "sites": [["Ba", "4b", "1/3", "2/3", 0], ["Ba", "6c", 0.2632, 0, 0.2396], ["Re", "6c", 0.3916, 0, 0.7946], ["O", "6c", 0.2965, 0, 0.6165], ["O", "12d", 0.1304, 0.5527, 0.2551], ["O", "12d", 0.1316, 0.3897, 0.9353], ["Cl", "2a", 0, 0, 0.4565]], "relaxed_in": "r²SCAN", "starting_structure": "a calculated one from the Materials Project"}, "values": {"sites": {"Ba1": {"Vzz_1e21_V_per_m2": -1.38, "asymmetry": 0.0, "isotope": "137Ba", "quadrupole_coupling_size_MHz": 7.88, "highest_NQR_line_MHz": 3.94}, "Ba2": {"Vzz_1e21_V_per_m2": -5.37, "asymmetry": 0.41, "isotope": "137Ba", "quadrupole_coupling_size_MHz": 30.7, "highest_NQR_line_MHz": 15.8}, "Re": {"Vzz_1e21_V_per_m2": 44.0, "asymmetry": 0.0, "Vzz_axis": "towards a neighbouring O", "isotope": "187Re", "quadrupole_coupling_size_MHz": 2065, "highest_NQR_line_MHz": 619}, "O1": {"Vzz_1e21_V_per_m2": 3.88, "asymmetry": 0.09, "isotope": "17O", "quadrupole_coupling_size_MHz": 2.4, "highest_NQR_line_MHz": 0.719}, "O2": {"Vzz_1e21_V_per_m2": 5.48, "asymmetry": 0.56, "isotope": "17O", "quadrupole_coupling_size_MHz": 3.39, "highest_NQR_line_MHz": 0.964}, "O3": {"Vzz_1e21_V_per_m2": 5.45, "asymmetry": 0.44, "isotope": "17O", "quadrupole_coupling_size_MHz": 3.38, "highest_NQR_line_MHz": 0.978}, "Cl": {"Vzz_1e21_V_per_m2": 0.08, "asymmetry": 0.0, "isotope": "35Cl", "quadrupole_coupling_size_MHz": 0.157, "highest_NQR_line_MHz": 0.079}}}, "ground_state": {"method": "r²SCAN", "program": "dft", "energy_above_hull_meV_per_atom": 0, "magnetic_order": "none"}, "notes_on_the_results": {"notes": ["Among the atoms of Re, Vzz lies along 6 different directions.", "By Löwdin's projections, Re's d orbitals hold 4.56 electrons, and dxy + dx²−y² − (dxz + dyz)/2 − dz² is −0.07, with z along the axis of Vzz. These counts move charge from anions to cations, so they compare only between sites with like neighbours, and to about 0.03 electron. A positive imbalance makes Vzz more positive, but uneven p orbitals, which aren't counted, often outweigh it."]}, "run_times": {"this_property": ["r²SCAN single point with electric field gradients (48 atoms, 80 k-points, 800 eV cutoff): 3.5 min on 16 vCPUs (Intel Xeon).", "r²SCAN single point (48 atoms, 80 k-points): 62 s on 16 vCPUs (Intel Xeon).", "Together these used 73 vCPU-minutes."]}}